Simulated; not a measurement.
{"material": "amorphous Sn₂₉Al₂₇Si₂₃In₂₁ oxide", "family": "amorphous oxide semiconductors", "design": {"base": "In", "second": "Al", "second_percent": 27, "third": "Si", "third_percent": 23, "fourth": "Sn", "fourth_percent": 29}, "nominal_atomic_percent": {"Al": 9.78, "In": 7.61, "O": 63.77, "Si": 8.33, "Sn": 10.51}, "method": "One cell of this glass, which learned potentials quenched from the melt and DFT then relaxed. One cell's values scatter about the glass's. Springs kept the hot anions from pairing. So fast a quench leaves more disorder than a real glass has, and the composition may really crystallise or unmix. VASP then calculated the cells in r²SCAN+rVV10 at one k-point, without spin. A cell counts as relaxed if no force is over 0.15 eV/Å. A learned potential proposes how the ions follow a strain or a field, and directions in which it slides are pinned. That can leave one cell's modulus a fifth too high. The moduli are Voigt's averages, an upper bound. Neighbours are counted within 1.32 times the cation's usual distance to its three nearest anions, and their means are over the cations. The mean bond length averages each kind of bond's median. The formation energy is from the elements' crystals and molecules, whose runs had their own cutoff and k-meshes, with no correction. The electrons' responses are plain r²SCAN's. The spectrum is of independent electrons on a finer mesh, with the empty bands raised by HSE06's shift. Tauc's line is fitted where α is 30,000 to 200,000 per cm, and no gap is given where it ends well below the cells' lowest transitions. The index is at 633 nm, from ε∞ in a finite field, with that spectrum's dispersion.", "check_against_measurements": {"summary": "Against measurements on dense films and bulk glasses of oxides and oxynitrides, this method's mean error, and its root-mean-square error in a change, were: density 1% low and 5% (45 cases); Young's modulus 18% low and 21% (29 cases); index 1% high and 3% (34 cases); dielectric constant κ 3% low and 37% (76 cases); Tauc gap 13% low and 23% (31 cases, and 1 with no value). Over amorphous materials of all sorts, they were 1% high and 2% for 50 bond lengths, and 1% high and 13% for 53 coordination numbers. No formation energy or thermal conductivity was compared.", "properties": {"density": {"bar": "met", "least_change_taken_as_resolved": "12%"}, "Young's modulus": {"bar": "missed, with an error in a change of 21% (23% among films), against a bar of 11% and 64% for predicting no change", "least_change_taken_as_resolved": "26%"}, "refractive index": {"bar": "missed, with an error in a change of 4.1% among films, against a bar of 3.5% and 19% for predicting no change", "least_change_taken_as_resolved": "7%"}, "dielectric constant κ": {"bar": "missed, with an error in a change of 37% (45% among films), against a bar of 15% and 90% for predicting no change", "least_change_taken_as_resolved": "57%"}, "mean bond length": {"bar": "missed, with an error in a change of 2.7% among films, against a bar of 2% and 22% for predicting no change", "least_change_taken_as_resolved": "4%"}, "mean coordination number": {"bar": "missed, with an error in a change of 13% (15% among films), against a bar of 10% and 69% for predicting no change", "least_change_taken_as_resolved": "17%"}}}, "atoms_in_the_cell": {"Al": 10, "In": 8, "O": 63, "Si": 8, "Sn": 10}, "density_g_per_cm3": 4.819, "youngs_modulus_gpa": 96.182, "mean_coordination": 5.028, "mean_bond_length_angstrom": 1.935, "formation_energy_ev_per_atom": -2.403, "bulk_modulus_gpa": 69.087, "shear_modulus_gpa": 37.928, "failures": [], "structure_from_the_learned_potential": {"cubic_cell_side_angstrom": 10.779, "positions_angstrom": {"Al": [[7.006, 10.46, 4.413], [0.995, 4.187, 1.664], [4.082, 8.214, 10.48], [2.69, 6.769, 7.585], [1.951, 8.98, 2.146], [9.872, 2.152, 1.125], [1.789, 6.955, 10.605], [0.099, 6.301, 6.409], [10.67, 10.633, 8.008], [1.447, 0.397, 5.263]], "In": [[3.28, 1.491, 1.401], [3.228, 6.394, 3.925], [7.345, 2.59, 5.269], [7.561, 5.443, 6.768], [3.04, 10.092, 7.552], [6.568, 2.102, 1.805], [5.597, 8.031, 6.465], [9.949, 3.037, 6.958]], "O": [[4.164, 1.48, 3.475], [5.123, 2.665, 5.777], [6.398, 9.576, 7.884], [9.878, 5.129, 1.714], [0.083, 1.631, 8.191], [9.367, 1.001, 2.534], [1.983, 5.358, 0.521], [1.125, 2.106, 4.791], [3.111, 10.769, 5.405], [8.322, 3.072, 1.065], [6.149, 6.477, 7.925], [10.033, 0.834, 10.749], [9.339, 6.225, 7.434], [4.912, 5.737, 10.237], [0.072, 2.791, 2.602], [5.697, 3.52, 3.301], [7.589, 7.597, 5.925], [5.572, 9.688, 5.172], [6.038, 9.769, 2.812], [7.99, 3.43, 7.076], [5.654, 8.481, 0.468], [5.196, 6.653, 4.702], [7.151, 5.305, 1.634], [8.166, 9.283, 1.335], [2.588, 3.35, 1.79], [4.928, 2.656, 0.673], [3.563, 8.184, 6.899], [0.076, 7.138, 10.545], [6.25, 0.24, 0.524], [3.802, 5.367, 7.696], [2.854, 8.434, 3.628], [10.642, 4.633, 5.695], [0.3, 0.07, 3.933], [7.41, 4.746, 4.807], [4.234, 1.053, 8.108], [6.974, 1.275, 3.648], [9.096, 10.084, 7.665], [0.177, 4.254, 8.468], [0.712, 10.039, 1.284], [8.398, 6.959, 3.428], [0.77, 9.912, 9.335], [5.706, 3.906, 8.43], [3.144, 3.407, 9.561], [7.242, 1.017, 8.647], [8.577, 5.193, 10.159], [1.23, 5.309, 3.244], [2.263, 3.011, 6.996], [2.705, 8.043, 0.872], [2.997, 7.284, 9.346], [4.013, 9.732, 9.532], [9.445, 2.134, 4.991], [3.423, 4.031, 4.378], [1.888, 1.137, 10.556], [3.143, 10.37, 2.111], [7.443, 0.472, 6.009], [0.938, 6.812, 7.866], [0.233, 8.195, 2.65], [8.554, 9.435, 4.217], [1.068, 10.358, 6.756], [4.426, 5.709, 2.267], [2.026, 6.07, 5.746], [0.199, 3.318, 0.243], [10.175, 7.353, 5.112]], "Si": [[5.139, 5.418, 8.664], [7.618, 10.667, 7.51], [10.468, 1.696, 3.79], [6.559, 9.533, 1.278], [8.456, 4.743, 0.913], [8.619, 7.879, 4.77], [4.542, 2.853, 4.252], [0.647, 0.045, 10.642]], "Sn": [[5.605, 0.143, 9.33], [9.741, 9.816, 2.45], [4.12, 3.016, 7.662], [1.253, 2.838, 9.392], [10.16, 5.949, 9.202], [4.145, 10.069, 3.844], [6.229, 5.535, 3.361], [3.876, 4.49, 0.663], [1.712, 4.016, 5.325], [10.335, 6.403, 3.169]]}}, "structure_relaxed_by_dft": {"cubic_cell_side_angstrom": 10.753, "positions_angstrom": {"Al": [[7.002, 10.426, 4.407], [0.984, 4.171, 1.654], [4.1, 8.124, 10.446], [2.666, 6.753, 7.546], [1.969, 8.944, 2.133], [9.848, 2.142, 1.101], [1.77, 6.942, 10.571], [0.093, 6.292, 6.381], [10.643, 10.597, 7.988], [1.444, 0.388, 5.237]], "In": [[3.294, 1.483, 1.384], [3.226, 6.382, 3.928], [7.33, 2.579, 5.262], [7.521, 5.423, 6.782], [3.01, 10.051, 7.553], [6.563, 2.095, 1.803], [5.576, 8.017, 6.458], [9.916, 3.037, 6.951]], "O": [[4.172, 1.479, 3.464], [5.112, 2.675, 5.78], [6.371, 9.544, 7.883], [9.852, 5.115, 1.69], [0.093, 1.62, 8.165], [9.341, 0.999, 2.507], [1.958, 5.345, 0.516], [1.127, 2.099, 4.766], [3.113, 10.752, 5.4], [8.303, 3.067, 1.032], [6.13, 6.496, 7.933], [10.018, 0.814, 10.71], [9.303, 6.214, 7.403], [4.867, 5.793, 10.228], [0.063, 2.79, 2.583], [5.7, 3.521, 3.301], [7.567, 7.591, 5.93], [5.569, 9.665, 5.169], [6.037, 9.714, 2.813], [7.952, 3.407, 7.086], [5.666, 8.434, 0.454], [5.191, 6.634, 4.71], [7.124, 5.293, 1.624], [8.167, 9.249, 1.315], [2.578, 3.332, 1.788], [4.931, 2.668, 0.667], [3.537, 8.164, 6.866], [0.058, 7.157, 10.516], [6.224, 0.231, 0.539], [3.797, 5.362, 7.665], [2.847, 8.416, 3.63], [10.598, 4.625, 5.669], [0.303, 0.066, 3.902], [7.411, 4.736, 4.808], [4.204, 1.057, 8.12], [6.962, 1.264, 3.641], [9.064, 10.046, 7.685], [0.176, 4.259, 8.446], [0.737, 10.009, 1.276], [8.349, 6.934, 3.421], [0.805, 9.879, 9.298], [5.699, 3.926, 8.453], [3.146, 3.422, 9.546], [7.201, 1.016, 8.645], [8.538, 5.207, 10.111], [1.223, 5.285, 3.231], [2.261, 3.015, 6.987], [2.721, 7.992, 0.871], [2.966, 7.259, 9.303], [4.006, 9.662, 9.509], [9.421, 2.131, 4.976], [3.414, 4.033, 4.37], [1.904, 1.139, 10.517], [3.157, 10.337, 2.096], [7.432, 0.463, 6.006], [0.915, 6.815, 7.841], [0.241, 8.153, 2.624], [8.541, 9.412, 4.198], [1.044, 10.32, 6.719], [4.424, 5.706, 2.275], [2.009, 6.055, 5.742], [0.2, 3.304, 0.227], [10.144, 7.333, 5.085]], "Si": [[5.116, 5.438, 8.66], [7.589, 10.638, 7.513], [10.436, 1.694, 3.767], [6.555, 9.49, 1.275], [8.425, 4.736, 0.887], [8.586, 7.86, 4.763], [4.537, 2.856, 4.246], [0.67, 0.042, 10.607]], "Sn": [[5.572, 0.125, 9.326], [9.733, 9.787, 2.43], [4.123, 3.02, 7.661], [1.261, 2.841, 9.352], [10.124, 5.959, 9.17], [4.146, 10.05, 3.84], [6.235, 5.534, 3.366], [3.863, 4.494, 0.677], [1.698, 4.004, 5.308], [10.297, 6.374, 3.159]]}}, "run_times": ["melt and quench on the learned potential PET-MAD-S 1.6 (with VASP's single points, to correct its pressure), 6 runs (99 to 102 atoms): 2,311 to 9,537 s each on 16 vCPUs (AMD EPYC, Intel Xeon).", "r²SCAN+rVV10 relaxation in VASP, 6 runs (99 to 102 atoms): 441 to 2,252 s each on 16 vCPUs (AMD EPYC, Intel Xeon).", "r²SCAN response to a field in VASP, 4 runs (100 to 102 atoms): 891 to 2,800 s each on 16 vCPUs (AMD EPYC, Intel Xeon).", "r²SCAN+rVV10 force constants in VASP, 4 runs (100 to 102 atoms): 755 to 1,185 s each on 16 vCPUs (AMD EPYC).", "r²SCAN+rVV10 elastic constants in VASP, 6 runs (99 to 102 atoms): 932 to 1,824 s each on 16 vCPUs (AMD EPYC, Intel Xeon).", "HSE06 levels in VASP, 4 runs (100 to 102 atoms): 229 to 242 s each on 16 vCPUs (AMD EPYC).", "r²SCAN optical spectrum in VASP, 4 runs (100 to 102 atoms): 1,408 to 1,828 s each on 16 vCPUs (AMD EPYC)."]}